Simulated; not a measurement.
{"step": "H2* + Cl* → HCl* + H*", "covered_by": "Cl*, 14 in the cell, or 9.2 a nm²", "face": "TaSi₂(10-12)", "about": "Part of a network of reactions for the thermal atomic layer deposition of TaSi2 on itself. The slab was cut from the crystal at rev-vdW-DF2's lattice (a = 4.800, c = 6.586 Å), and is 7.6 Å thick, with its lowest 52% of atoms held and Si outermost. In rev-vdW-DF2 it had the lowest surface energy of 24 endings of 6 low-index faces that aren't polar, each in its smallest cell, at chemical potentials midway between those of the film's equilibria with its two neighbouring solids. In rev-vdW-DF2's tests of this slab with Cl, CO and an adatom, a finer k-mesh than the energies' moved an energy of adsorption by up to 0.009 eV (0.6%), a wider cell (where the site was the same) by 0.01 eV (0.7%), and more held layers by 0.06 eV (3.8%), where the percentages are of those energies' mean size.", "method": "Plane-wave PAW DFT in our DFT code. rev-vdW-DF2 made the structures and vibrations, from starts that learned potentials proposed, and r²SCAN+rVV10, optB88-vdW and RPBE are single points on those structures. optB88-vdW is close kin to rev-vdW-DF2, so their agreement shows little. RPBE has no dispersion, so it binds large fragments too weakly, to the slab and to each other. A star marks what is adsorbed. Energies are electronic, with no zero-point energy unless they say so. PET-MAD ran with D3 dispersion. The slab is Ta27Si60, with its lowest 45 atoms held, in a cell of 1.53 nm² by 25 Å, with a dipole correction. Its k-mesh is 2×2 shifted for structures and 3×3 shifted for energies, which are extrapolated from a Gaussian smearing of 0.2 eV. Each energy had a search for lower electronic states. rev-vdW-DF2's also tested for a magnet, and the other methods have spin only where it found one. In a bond or a structure the slab's atoms are marked (s) and the layer's (l), and z is from the slab's highest atom under the layer alone. Atoms count as bonded within 1.22 times the sum of their covalent radii plus 0.1 Å, and hollows of different stacking aren't told apart. Wavenumbers are with the slab held still, so by the reduced mass the stretch of a bond to one of its atoms is too low, by up to about half where that atom is much the lighter. The layer is held still too, so the stretch of a heavy atom's bond to one of its light atoms can be several times too low. The layer's copies are spectators, and whatever the equation names is added to them. Every structure has that same count, which stay whole on the slab but are arranged anew, and its energy is taken against the layer alone, as its own search arranged it, which needn't be the lowest way. What is added can squeeze the spectators into the rest of a small cell, which can cost more than on a wide face at this coverage. Only a metal atom that is added, bare or in a complex, may bond to spectators, and not if one of its ligands is their like. Any other bond to one counts as another species, and so as another step. Whether such a layer would form, or last at a process's temperature, isn't tested here. Each reactant and product is at its lowest found, in a cell of its own with the whole layer. But H2* was sought by landing the free molecule, so a lower form may lie behind a barrier. A path may pass through such a form, and the values still count from the given one.", "the_layer_alone_in_rev-vdW-DF2": {"copies_by_their_bonds": {"Cl to 1 Si and 1 Ta": 8, "Cl to 1 Si": 6}, "it_rebuilds_the_face": "It moves atoms of the slab by up to about 1.4 Å."}, "search": "The learned potential PET-MAD began 18 scans and 40 guesses with the bonds half made, tried tops in 128 further arrangements of the spectators, and refined the lowest. A further search put DFT's top on the clean face among the spectators. DFT tried only the lowest few paths, and a lower one may exist. Moves between sites, of the spectators too, are taken to be faster than the step.", "known_errors": ["Against 15 barriers of small molecules on Ru, Rh, Ir and NiAl, derived from measurements (three are those of functionals that match molecular beams, one of them RPBE), the mean absolute error was 0.41 eV (46% of the mean size) in rev-vdW-DF2, 0.50 (55%) in r²SCAN+rVV10, 0.35 (39%) in optB88-vdW and 0.16 (18%) in RPBE. On average rev-vdW-DF2 put the 7 from the gas 0.56 eV (77%) too low, the 5 splittings on the surface 0.29 eV (31%) too low and the 3 recombinations 0.28 eV (22%) too high. In rev-vdW-DF2, 29 differences between them of over 0.2 eV (0.87 on average) were 58% off, and 86% had the right sign. So rev-vdW-DF2 missed our pass mark (0.2 eV and 25%, with differences under 50% off and 85% right in sign). RPBE met it. Trends between faces are barely tested. No measured case had a halogen, a precursor or a large ligand, or was on Mo or a silicide.", "That check is of clean faces. Among spectators only two values were checked, water's binding among O on Ru and CO's barrier to burning among O on Rh (with 0.44 of a layer, against the measured 0.5), and the mean absolute error was 0.18 eV (20% of the mean size) in rev-vdW-DF2, 0.33 (37%) in r²SCAN+rVV10, 0.18 (21%) in optB88-vdW and 0.27 (30%) in RPBE. These are too few for a pass.", "A lower arrangement may exist. A fragment that is no step's reactant has seldom had such a start.", "Of 161 random states and tops on covered faces, a search twice as long from another seed found one lower by over 0.1 eV for 29 (18%), by 1.12 eV at most, and only a higher one for 25. It found one for 1 of the 2 that had none.", "In 14 random cases with no spin in the narrower cells, VASP's r²SCAN+rVV10 gave the saddles' heights over their two ends within 0.008 eV of this program's on average (1.0% of their mean size), and 0.04 eV at worst."], "outcome": "The top is a saddle that was converged on DFT's forces, with a negative curvature along its mode. DFT relaxations from its two sides gave the structures before and after it. Those could stop at 0.05 eV/Å, so either may be a shelf and no true minimum.", "top_above_the_reactants_eV": {"covered": {"rev-vdW-DF2": 1.29, "r²SCAN+rVV10": 1.18, "optB88-vdW": 1.38, "RPBE": 1.44, "range": "0.26 eV, 20% of their mean size (0.20 eV without RPBE)"}, "clean": {"rev-vdW-DF2": 1.09, "r²SCAN+rVV10": 1.1, "optB88-vdW": 1.15, "RPBE": 1.1}}, "top_above_the_products_eV": {"covered": {"rev-vdW-DF2": 1.23, "r²SCAN+rVV10": 1.33, "optB88-vdW": 1.31, "RPBE": 1.85, "range": "0.62 eV, 43% of their mean size (0.10 eV without RPBE)"}, "clean": {"rev-vdW-DF2": 0.29, "r²SCAN+rVV10": 0.3, "optB88-vdW": 0.32, "RPBE": 0.41}}, "reaction_energy_eV": {"covered": {"rev-vdW-DF2": 0.06, "r²SCAN+rVV10": -0.15, "optB88-vdW": 0.07, "RPBE": -0.41, "range": "0.48 eV, 278% of their mean size (0.22 eV without RPBE)", "signs": "differ"}, "clean": {"rev-vdW-DF2": 0.8, "r²SCAN+rVV10": 0.8, "optB88-vdW": 0.83, "RPBE": 0.69}}, "rise_of_the_top_from_the_clean_face_eV": {"rev-vdW-DF2": 1.3, "r²SCAN+rVV10": 1.46, "optB88-vdW": 1.31, "RPBE": 1.81, "range": "0.51 eV, 35% of their mean size (0.16 eV without RPBE)", "signs": "agree"}, "rates": {"about": "By transition-state theory, at kT/h over the highest in free energy of the top and the two sides, with no tunnelling, diffusion or count of equivalent paths. Where two fragments meet, a constant is per site, and is to be multiplied by both coverages. The adsorbate's atoms vibrate harmonically on a rigid slab, with imaginary modes and those under 50 cm⁻¹ raised to that, which understates the entropy of what is loosely bound. They leave out the layer's own vibrations and the entropy of its arrangements.", "°C": [200, 300, 400], "forward": {"rev-vdW-DF2_zero_point_change_to_the_top_eV": 0.01, "rev-vdW-DF2_prefactor_over_the_top_at_300_°C_per_s": "1.5e+10", "log10_rate_constant_per_s": {"rev-vdW-DF2": [-3.5, -1.3, 0.3], "r²SCAN+rVV10": [-2.4, -0.3, 1.1], "optB88-vdW": [-4.5, -2.1, -0.4], "RPBE": [-5.1, -2.6, -0.8], "range": [2.7, 2.3, 1.9], "range_without_RPBE": [2.1, 1.8, 1.5]}}, "backward": {"rev-vdW-DF2_zero_point_change_to_the_top_eV": -0.08, "rev-vdW-DF2_prefactor_over_the_top_at_300_°C_per_s": "1.5e+11", "log10_rate_constant_per_s": {"rev-vdW-DF2": [-1.1, 1.0, 2.5], "r²SCAN+rVV10": [-2.1, 0.2, 1.8], "optB88-vdW": [-1.9, 0.3, 1.9], "RPBE": [-7.7, -4.4, -2.1], "range": [6.6, 5.4, 4.6], "range_without_RPBE": [1.0, 0.8, 0.7]}}}, "in_rev-vdW-DF2": {"apart": {"H2*": "it lies clear of the slab", "Cl*": "Cl to 1 Si and 1 Ta", "HCl*": "it lies clear of the slab", "H*": "H to 1 Si and 1 Ta"}, "along_the_path": {"before": {"eV_against_the_top_on_the_structures_mesh": -0.76, "parting_H1–H2_Å": 0.86, "forming_H2–Cl3_Å": 3.13, "bonded": "H to 1 Ta (×2); Cl to 1 Si"}, "top": {"eV_against_the_top_on_the_structures_mesh": 0.0, "parting_H1–H2_Å": 1.02, "forming_H2–Cl3_Å": 1.57, "bonded": "H to 1 Ta; Cl to 1 Si"}, "after": {"eV_against_the_top_on_the_structures_mesh": -0.93, "parting_H1–H2_Å": 3.99, "forming_H2–Cl3_Å": 1.3, "bonded": "H to 1 Si and 1 Ta"}}, "at_the_top": {"bonds_to_the_slab_Å": {"H1–Ta(s)": [1.88], "Cl3–Si(s)": [2.67]}, "own_bonds_Å": {"H2–Cl3": 1.57}, "bader_charge_e": -0.48, "bader_charges_e": {"H1": -0.32, "H2": 0.29, "Cl3": -0.45}, "work_function_eV": {"the_layer_alone": 5.46, "with_it": 5.58}, "wavenumbers_cm-1": "530i 133 160 247 532 798 903 1259 1596", "to_the_nearest_spectators_Å": ["H1–Cl(l) 2.89", "Cl3–Cl(l) 3.09", "Cl3–Cl(l) 3.15"], "structure_Å": "H1 0.00 0.00 0.42; H2 0.09 -0.96 0.76; Cl3 0.23 -2.41 1.35; Ta(s) 0.14 0.26 -1.44; Si(s) 1.19 -2.95 -1.08; Cl(l) 1.13 2.39 1.57; Cl(l) 0.79 -5.02 -0.21; Cl(l) 2.94 -0.83 1.61"}}, "doubts": ["Some of these results are doubtful; see the notes after them."], "notes_on_the_results": {"doubts": ["H2*, with the layer, moves an atom of the slab by about 2.0 Å, so it doesn't simply lie on the face as that was cut.", "Cl*, with the layer, moves an atom of the slab by about 1.52 Å, so it doesn't simply lie on the face as that was cut.", "In rev-vdW-DF2 2 of 5 starts of Cl* didn't stay as they were. The lowest of those moved an atom of the surface by 2.3 Å, 0.40 eV below the given state, which may be short-lived.", "HCl*, with the layer, moves an atom of the slab by about 1.41 Å, so it doesn't simply lie on the face as that was cut.", "H*, with the layer, moves an atom of the slab by about 1.41 Å, so it doesn't simply lie on the face as that was cut.", "The top, with the layer, moves an atom of the slab by about 1.32 Å, so it doesn't simply lie on the face as that was cut.", "The layer itself may not last. In rev-vdW-DF2 a structure of it in which one of the slab's atoms left its site lay 0.32 eV lower, and was set aside."]}, "run_times": ["a search for a fragment's layers with the learned potential PET-MAD (108 atoms): 3,490 s on 16 vCPUs (AMD EPYC).", "anneals by molecular dynamics, and relaxations with a learned potential, and not DFT (101 atoms): 125 s on one shared H100.", "relaxations with a learned potential, and not DFT (101 atoms): 1 s on one shared H100.", "rev-vdW-DF2 relaxation of a slab in our DFT code, 5 runs (101 atoms): 120 to 196 s each on 16 vCPUs (AMD EPYC, Intel Xeon).", "rev-vdW-DF2 single point on a slab in our DFT code, with a search for lower electronic states, 3 runs (101 to 104 atoms): 53 to 514 s each on 16 vCPUs (AMD EPYC, Intel Xeon).", "a search for a fragment's poses with the learned potential PET-MAD (89 atoms): 155 s on 16 vCPUs (AMD EPYC).", "a search for a step's saddles with the learned potential PET-MAD, 3 runs (90 to 104 atoms): 1,596 to 4,380 s each on 16 vCPUs (AMD EPYC, Intel Xeon).", "a search for a fragment's poses among spectators with the learned potential PET-MAD (103 atoms): 2,011 s on 16 vCPUs (Intel Xeon).", "rev-vdW-DF2 search for a saddle and its ends in our DFT code, with the learned potential PET-MAD choosing the steps, 3 runs (104 atoms): 673 to 1,946 s each on 16 vCPUs (AMD EPYC, Intel Xeon).", "r²SCAN+rVV10 single point on a slab in our DFT code, with a search for lower electronic states, 2 runs (101 to 104 atoms): 291 to 375 s each on 16 vCPUs (AMD EPYC, Intel Xeon).", "optB88-vdW single point on a slab in our DFT code, with a search for lower electronic states, 2 runs (101 to 104 atoms): 100 to 122 s each on 16 vCPUs (AMD EPYC, Intel Xeon).", "RPBE single point on a slab in our DFT code, with a search for lower electronic states, 2 runs (101 to 104 atoms): 56 to 102 s each on 16 vCPUs (AMD EPYC, Intel Xeon).", "rev-vdW-DF2 force constants of an adsorbate by finite differences in our DFT code (104 atoms): 590 s on 16 vCPUs (Intel Xeon)."]}